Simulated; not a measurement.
{"formula": "K2PbCu(NO2)6", "space_group": "Fmmm", "property": "effective masses", "method": {"name": "r²SCAN without spin–orbit coupling or phonons, as the bare bands' conductivity masses, averaged over each edge's carriers at 300 K", "program": "The DFT code and BoltzTraP2 26.3.1", "known_error": "We have no test on magnets, whose masses depend strongly on the functional."}, "notes": ["A carrier's mass is the harmonic mean over directions.", "The distance to the next band is the least at one k-point, among the states within 0.1 eV of the edge.", "A density-of-states mass is that of one band with both spins which would hold as many carriers.", "Spin–orbit coupling on its heavy atoms can change the masses markedly.", "The moments are held in their order, which a real crystal may have lost at 300 K. Another order, even of nearly the same energy, can halve or double a heavy mass.", "Values are capped at 50 mₑ. A heavier mass is only rough, and the interpolation's noise can make it far too light.", "Coordinates of k are in the reciprocal axes of the conventional cell.", "The remaining notes are on the crystal's structure and ground state.", "r²SCAN can choose the wrong magnetic order, or give one to a crystal that really has none."], "caution": "Some of these results are doubtful; see the notes after them.", "structure": {"cell": {"a": 10.452, "b": 10.48, "c": 10.989}, "sites": [["K", "8f", 0.25, 0.25, 0.25], ["Pb", "4a", 0, 0, 0], ["Cu", "4b", 0, 0, 0.5], ["N", "8g", 0.3057, 0, 0], ["N", "8h", 0, 0.3055, 0], ["N", "8i", 0, 0, 0.2899], ["O", "16m", 0, 0.1016, 0.2303], ["O", "16n", 0.2451, 0, 0.0971], ["O", "16o", 0.1021, 0.245, 0]], "relaxed_in": "r²SCAN", "starting_structure": "a measured one from the Crystallography Open Database"}, "values": {"electron_mass_mₑ": 1.4, "electron_masses_by_direction_mₑ": {"along a": 0.85, "along b": 1.1, "along c": "over 50"}, "electron_density_of_states_mass_mₑ": 3.6, "effective_density_of_conduction_states_at_300_K_per_cm3": 1.7e+20, "conduction_bottom_at": "zone-boundary point k = (0.5, 0.5, 0.5)", "distance_to_the_next_conduction_band_of_its_spin_eV": 1.01, "distance_to_the_conduction_bottom_of_the_other_spin_eV": 0.93, "hole_mass_mₑ": 1.4, "hole_masses_by_direction_mₑ": {"along c": 0.58, "along b": 3.7, "along a": 6.4}, "hole_density_of_states_mass_mₑ": 1.4, "effective_density_of_valence_states_at_300_K_per_cm3": 4.3e+19, "valence_top_at": "zone-boundary point k = (0, 0, 1)", "distance_to_the_next_valence_band_of_its_spin_eV": 1.3, "distance_to_the_valence_top_of_the_other_spin_eV": 0.22}, "ground_state": {"method": "r²SCAN", "program": "dft", "energy_above_hull_meV_per_atom": 138, "magnetic_order": "ferromagnetic", "kind_of_order_is_decided_in_this_method": false}, "notes_on_the_results": {"notes": ["Electrons, whose edge lies at the zone-boundary point k = (0.5, 0.5, 0.5): 0.85 mₑ along a, 1.12 along b and 4500 along c, with a harmonic mean of 1.45. Their density-of-states mass, that of one band with both spins which would hold as many carriers as all their valleys do, is 3.55 mₑ. At the edge's own wavevector, the next band of its spin lies 1.19 eV higher. Among the states within 0.1 eV of the edge, that vertical distance falls to about 1.01 eV. The other spin's edge lies about 0.93 eV higher.", "The gap of these bands, 0.38 eV, is well under HSE06's, 2.15, but HSE06 can overstate the gaps of such compounds, so either may be the nearer.", "The remaining notes are on the crystal's structure and ground state.", "The crystal's relaxation began in space group Fm-3 with 22 atoms in the primitive cell, and didn't keep that symmetry.", "The magnetic order is undecided, since the lowest states are too close to rank with confidence. The spins lie 7.4 Å or more apart and hardly couple, so they would be paramagnetic at all but the lowest temperatures.", "Without a U, the gap in r²SCAN of a compound with moments on an open d shell can be several times too narrow."]}, "run_times": {"this_property": ["r²SCAN single point with band energies, 6 runs (22 atoms, 5×5×5 k-mesh, spin-polarised): from 11 s (bands at 1 k-point) to 56 s (bands at 320 k-points) on 16 vCPUs (AMD EPYC), summing to 3.5 min.", "BoltzTraP2, band interpolation and Boltzmann transport (22 atoms, 4 bands, 529 irreducible k-points): 5 s on 4 vCPUs (AMD EPYC).", "Together these used 56 vCPU-minutes."]}}